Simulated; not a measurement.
{"formula": "Sr2Ir2In", "space_group": "C2/c", "property": "orbital make-up of the electronic states", "method": {"name": "r²SCAN, with Löwdin's projections of the states", "program": "our DFT code", "known_error": "In our tests on 61 crystals, our DFT code and VASP agreed within 0.05 eV on a centre and 1 point on a share nine times in ten, but another choice of orbitals often changes a share by 10 to 60% of itself, and typically moves a centre by 0.1 eV, or by 0.3 for an early metal's d and 0.7 for a metal's p."}, "notes": ["Our DFT code projects the states on free atoms' orbitals, made orthogonal by Löwdin's method, and our own script averages over energy, so counts and shares are approximate.", "A shell's centre is the mean energy of the middle 80% of its filled states, over all its element's atoms, and its marks are the means around their 10% and 90% points. Its count includes its share of the bonds, so a formally empty shell has one too.", "Energies are from the Fermi level, and states are counted down to −12 eV, or −17 for In 5s and In 5p. A shell may have gaps between its marks, so its centre is a mean and needn't be a level. Weight in a distant band can pull a mark far out, and the centre too.", "Densities of states are of both spins, and are converged to about 5%, except beside narrow peaks and in dips. Those at the Fermi level are averaged over about 0.1 eV, so beside a steep edge they take in its tail.", "The rest of the states lies in shells that aren't named, such as most elements' outer s, or in no orbital, as between the atoms. Most metals' empty p shells aren't projected on, so their neighbours' counts and shares take in part of that weight.", "The empty d shell of Sr is projected on for the shares, and not for the counts.", "The d shell of Sr is wide enough to take in part of the neighbours' states, so its weight at the Fermi level can be too high.", "These states are calculated without spin–orbit coupling, which would split In 5p and Ir 5d."], "structure": {"cell": {"a": 10.394, "b": 6.047, "c": 8.11, "beta": 102.7}, "sites": [["Sr", "8f", 0.1469, 0.1411, 0.1434], ["Ir", "8f", 0.1458, 0.3447, 0.509], ["In", "4e", 0, 0.5986, 0.25]], "relaxed_in": "r²SCAN", "starting_structure": "a calculated one, made by putting other elements into a structure from the Materials Project or the Crystallography Open Database and relaxing it with the learned potential PET-OMat"}, "values": {"filled_shells": {"Ir 5d": {"electrons_per_atom": 8.4, "centre_eV": -1.98, "lower_mark_eV": -3.4, "upper_mark_eV": -0.7}, "In 5s": {"electrons_per_atom": 1.4, "centre_eV": -5.62, "lower_mark_eV": -6.9, "upper_mark_eV": -1.7}, "In 5p": {"electrons_per_atom": 2.4, "centre_eV": -2.34, "lower_mark_eV": -4.3, "upper_mark_eV": -0.6}}, "states_at_the_fermi_level_per_eV_per_atom": 0.53, "mean_states_per_eV_per_atom_in_ranges_from_the_fermi_level": {"−1.5 to 0 eV": 1.13, "−0.3 to 0 eV": 0.8, "0 to 0.3 eV": 0.43, "0 to 1.5 eV": 0.44}, "shares_at_the_fermi_level_percent": {"Ir 5d": 48, "In 5p": 19, "Sr 4d": 16, "In 5s": 2, "the rest": 14}, "states_at_the_fermi_level_per_eV_per_atom_of_its_element": {"Sr 4d": 0.22, "Ir 5d": 0.65, "In 5s": 0.044, "In 5p": 0.52}}, "ground_state": {"method": "r²SCAN", "program": "our DFT code", "energy_above_hull_meV_per_atom": 10, "magnetic_order": "none"}, "notes_on_the_results": {"notes": ["Within 1.5 eV of the Fermi level the density of states, per eV and atom and averaged over about 0.1 eV, is highest (2.19) at −1.35 eV. It stays above half of that from −2.33 to −0.98 eV, which reaches beyond those 1.5 eV. Within 1.5 eV of the Fermi level it is lowest (0.22) at +0.60 eV."]}, "run_times": {"this_property": ["Our DFT code, r²SCAN single point with density of states, 2 runs (10 atoms, 245 k-points, 1,521-point k-mesh for the density of states): 49 to 54 s each on 16 vCPUs (AMD EPYC).", "Of these, the runs added for the analysis of the shells (methods run: r²SCAN) used 14 vCPU-minutes.", "Of these, the runs added for the analysis of the Fermi level (methods run: r²SCAN) used 13 vCPU-minutes.", "A calculation may also rest on runs that weren't added for it."]}}